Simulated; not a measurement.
{"formula": "CaLa3Ge2", "space_group": "Pmc2_1", "property": "electric field gradients and quadrupole couplings", "method": {"name": "r²SCAN", "program": "dft", "known_error": "In our tests on 74 crystals, none a known magnet or with a U, 83 quadrupole couplings lay typically 10% from the measured ones, but small ones can be far off, and in four salts with nearly degenerate d orbitals Fe's Mössbauer splittings were mostly 1.6 to 3 times too large."}, "notes": ["The gradients are for atoms at rest. Vzz is the tensor's principal value of largest size. A coupling is the size of eQVzz/h, for the isotope's tabulated quadrupole moment Q (Stone, IAEA, INDC(NDS)-0833, 2021). A site's number counts its element's sites in the structure's order.", "The gradients are those of the magnetic state, whose order, uneven filling of the orbitals or slight distortion can give a site a gradient or an asymmetry that the structure's symmetry forbids. Where it makes a site's atoms differ, the largest is given. An NQR line leaves out the hyperfine field of that order, which would split it.", "The remaining notes are on the crystal's structure and ground state.", "r²SCAN can give a metal moments that are too large, or that the real one lacks, and can choose the wrong order."], "caution": "Some of these results are doubtful; see the notes after them.", "values": {"sites": {"Ca": {"Vzz_1e21_V_per_m2": -0.26, "asymmetry": 0.55, "isotope": "43Ca", "quadrupole_coupling_size_MHz": 0.261, "highest_NQR_line_MHz": 0.054}, "La1": {"Vzz_1e21_V_per_m2": 12.6, "asymmetry": 0.9, "Vzz_axis": "at 85° to its shortest bond (to Ge)", "isotope": "139La", "quadrupole_coupling_size_MHz": 62.6, "highest_NQR_line_MHz": 12.2}, "La2": {"Vzz_1e21_V_per_m2": -10.8, "asymmetry": 0.88, "Vzz_axis": "at 32° to its shortest bond (to Ge)", "isotope": "139La", "quadrupole_coupling_size_MHz": 53.8, "highest_NQR_line_MHz": 10.6}, "La3": {"Vzz_1e21_V_per_m2": -4.31, "asymmetry": 0.41, "Vzz_axis": "at 52° to its shortest bond (to Ge)", "isotope": "139La", "quadrupole_coupling_size_MHz": 21.5, "highest_NQR_line_MHz": 4.52}, "Ge1": {"Vzz_1e21_V_per_m2": 3.92, "asymmetry": 0.08, "isotope": "73Ge", "quadrupole_coupling_size_MHz": 18.6, "highest_NQR_line_MHz": 3.1}, "Ge2": {"Vzz_1e21_V_per_m2": -4.51, "asymmetry": 0.59, "isotope": "73Ge", "quadrupole_coupling_size_MHz": 21.4, "highest_NQR_line_MHz": 3.46}}}, "structure": {"cell": {"a": 4.739, "b": 9.801, "c": 7.762}, "sites": [["Ca", "2a", 0, 0.0762, 0], ["La", "2a", 0, 0.3148, 0.3894], ["La", "2b", 0.5, 0.1765, 0.6748], ["La", "2b", 0.5, 0.4255, 0.0825], ["Ge", "2a", 0, 0.3686, 0.8067], ["Ge", "2b", 0.5, 0.1267, 0.2672]], "relaxed_in": "r²SCAN", "starting_structure": "a calculated one from the Alexandria database"}, "ground_state": {"method": "r²SCAN", "program": "dft", "energy_above_hull_meV_per_atom": 78, "magnetic_order": "ferromagnetic", "kind_of_order_is_decided_in_this_method": false}, "notes_on_the_results": {"notes": ["At Ca, Ge1 and Ge2, a coarser mesh of k-points may change the gradient by up to a quarter, or by 0.04 × 10²¹ V/m² where it is small.", "Where the asymmetry is near 1, Vzz's sign and axis say little.", "The remaining notes are on the crystal's structure and ground state.", "The magnetic order is undecided, since the lowest states are too close to rank with confidence."]}, "run_times": {"this_property": ["r²SCAN single point with electric field gradients, 2 runs (12 atoms, spin-polarised): 1.9 min (540 k-points) and 2.4 min (240 k-points) on 16 vCPUs."]}}